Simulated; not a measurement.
{"formula": "CaNiH3", "space_group": "Pm-3m", "property": "plasma frequency and Fermi velocity", "method": {"name": "r²SCAN", "program": "The DFT code and BoltzTraP2 26.3.1", "known_error": "In our tests on 28 metals, its plasma frequencies missed the measured ones by 13% in the median and were mostly too high, most of all in the magnets Fe and FeSn, at 1.7 and 2.6 times the measured."}, "notes": ["BoltzTraP2 interpolated the bands from 168 irreducible k-points. The sums over the Fermi surface are at 300 K, without spin–orbit coupling. The plasma frequency is Drude's, unscreened. All electrons are taken to have one mean free path λ, which isn't calculated. Correlations that make electrons heavier are left out."], "values": {"plasma_frequency_eV": 5.26, "rms_fermi_velocity_1e5_m_per_s": 7.45, "resistivity_times_mean_free_path_1e-16_ohm_m2": 13.3}, "structure": {"cell": {"a": 3.499}, "sites": [["Ca", "1a", 0, 0, 0], ["Ni", "1b", 0.5, 0.5, 0.5], ["H", "3c", 0, 0.5, 0.5]], "relaxed_in": "r²SCAN", "starting_structure": "a measured one, of the deuterated compound, from the Crystallography Open Database"}, "ground_state": {"method": "r²SCAN", "program": "dft", "energy_above_hull_meV_per_atom": 0, "magnetic_order": "none"}, "run_times": {"this_property": ["r²SCAN single point with band energies, 3 runs (5 atoms, 11×11×11 k-mesh): from 6 s (bands at 84 k-points) to 8 s (bands at 320 k-points) on 4 vCPUs (AMD EPYC), summing to 21 s.", "BoltzTraP2, band interpolation and Boltzmann transport, 2 runs (5 atoms, 2 bands): 5 s (84 irreducible k-points) and 5 s (168 irreducible k-points) on 4 vCPUs (AMD EPYC).", "Together these used 2.1 vCPU-minutes."]}}